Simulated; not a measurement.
{"film": "amorphous InGaZnO₄", "defect": "one added H", "method": "Plane-wave PAW DFT in VASP 6.6.1, with the potentials In_d, Ga_d_GW, Zn, O and H, at 450 eV, in a periodic amorphous cell of about 72 metal atoms, made self-consistent at the one k-point (¼, ¼, ¼). Each run begins with a rough one in PBEsol, which in a charged cell gives a BRMIX warning, as it starts from neutral atoms. Every run is a single point at a structure that r²SCAN relaxed in our DFT code, in a cell that a learned potential had quenched. A defect's structure is a minimum from a search about one site. It needn't be the lowest there, nor its charge the stable one. The cell has one defect for about 100 O, and a uniform background cancels any charge. Its O are matched to the perfect film's by the least movement, which also names any vacant site, and a distance from the defect is from the nearest of that site and its H. r²SCAN and LAK are meta-GGAs, and HSE06 is a screened hybrid. A quadrupole coupling, as NMR sees it, is C_Q = eQV_zz/h, where V_zz is the largest principal value in size of the electric field gradient at the nucleus, with the atoms at rest and no spin. η is that tensor's asymmetry, from 0 to 1, and near 1 the sign of C_Q means little. Q is 2.85783 for ²H, −25.58 for ¹⁷O, 772 for ¹¹⁵In, 107 for ⁷¹Ga and 122 for ⁶⁷Zn, in mb (Pyykkö, Mol. Phys. 116, 1328, 2018), the last good to 8%. The cores are frozen, so their polarisation is left out. The atoms described are any H, any hydroxyl's O, the nearest metal to any H on metal and, where electrons are trapped, the nearby metal or pair of metals whose spheres gain most s electrons in r²SCAN. Beside an H, those must also match the metals that hold the electrons in our DFT code. If that leaves no O or no metal, the most changed one is added, which is that within 4 Å whose 1s level the defect moves most, up or down. In, Ga and Zn count as bonded to O within 2.65, 2.35 and 2.5 Å, and to H within 2.45, 2.2 and 2.25, and H to O within 1.3.", "film's_making": "The film is modelled by 8 cubic, periodic and stoichiometric cells of 168 atoms, with no surface and no hydrogen of their own. A learned potential cooled each from a melt, at 10 K/ps from 1,900 to 700 K, at no pressure. r²SCAN relaxed the cells to zero pressure, though a cube keeps a shear stress of about 1 GPa, and aged them: it put a vacancy (neutral, and +2) or a proton at each O, or a hydride beside each metal atom, relaxed, undid that and relaxed again, and kept any form that was over 0.04 eV lower with no O–O or metal–metal bond. A wider search can still find lower ones. A sputtered or ALD film isn't made so, and its structure may differ.", "known_errors": "Against PySCF's r²SCAN with all electrons in 11 small molecules, the gradients at In, Ga and Zn were on average 10 to 12% too small with the usual potentials, and 2 to 4% with semicore ones, which free the next s and p shells. With either they were about 4% too small at O, and 3% too large at H. In four cells of amorphous InGaZnO₄, semicore potentials raised In's by 10%, Ga's by 9% and Zn's by 4%. No value here is corrected for that. In five defects' cells with the usual potentials, a cutoff of 600 eV or four k-points moved an element's in r²SCAN by under 1% on average. No larger cell was tried, and no second code has repeated a film.", "lab_check": "Against seven measured couplings of Zn, Ga and O in crystalline oxides and hydroxides, r²SCAN's median miss was 20%, which misses our bar of 15%, LAK's 20% and HSE06's 18%. r²SCAN's were 20 to 26% too small at three Ga, 43% at the one Zn, and up to 17% too large at three O. With semicore potentials, which we tried afterwards, its median miss was 18%. We found none at In or H, or in a film.", "series": "Quadrupole couplings: added H atoms in amorphous InGaZnO₄", "cell": {"name": "cell 1, site 162", "atoms_with_no_defect": "In24 Ga24 Zn24 O96", "side_Å": 12.93, "film's_density_g/cm³": 5.84}, "charge": "−1", "hydrogen_is": "a hydroxyl", "atoms_within_4_Å_of_the_defect_or_described_below,_by_their_numbers_in_this_cell,_xyz_in_Å": "H 168: 0.00 0.00 0.00; O 147: -0.80 0.42 -0.34; Ga 32: -0.39 1.75 -1.72; Zn 63: -2.45 0.68 1.00; O 135: 0.31 2.85 -0.36; O 115: 0.59 0.43 2.91; In 12: 0.25 2.41 1.83; In 1: -2.35 -0.93 -1.99; O 129: 1.16 1.22 -2.76; O 137: 3.13 0.80 -0.81; O 126: -2.25 -0.79 2.36; O 104: -1.60 0.80 -2.91; O 162: -3.34 -0.70 -0.18; O 78: -1.78 2.32 1.91; Zn 52: -2.63 -2.15 1.06; Ga 39: -0.85 -0.69 3.48; O 133: 2.89 -2.19 -1.37; O 134: 0.31 -1.96 -3.34; Zn 57: 0.15 -0.06 -3.94; In 9: -1.14 -3.32 -2.01", "about_this_form": ["The perfect film here is a lower form of the cell, to which the search for this defect led.", "Its H is bonded as at charge +1, and metals nearby trap the two further electrons. Except in Ga-rich films with no In, such forms nearly always lie over their site's form at +1 in HSE06, even with the Fermi level at the conduction edge.", "The film doesn't go back once this defect is undone, so its changes include a lasting rearrangement."], "nuclei": [{"nucleus": "²H of atom 168", "is": "a hydroxyl's H", "neighbours_(and_how_many_O_each_metal_has)": "nearest O at 0.965 and 2.89 Å; its O has Ga at 1.96 Å (5 O), Zn at 2.15 Å (5 O), In at 2.63 Å (4 O)", "C_Q_MHz": {"r²SCAN": 0.307, "LAK": 0.308, "HSE06": 0.308}, "η": {"r²SCAN": 0.03, "LAK": 0.03, "HSE06": 0.03}}, {"nucleus": "¹⁷O of atom 147", "is": "a hydroxyl's O", "neighbours_(and_how_many_O_each_metal_has)": "Ga at 1.96 Å (5 O), Zn at 2.15 Å (5 O), In at 2.63 Å (4 O); H at 0.965 Å", "from_the_defect_Å": 0.97, "in_the_perfect_film": "Ga at 1.80 Å (4 O), Zn at 1.91 Å (4 O), In at 2.08 Å (5 O)", "moved_from_there_Å": 1.02, "in_the_perfect_film_in_r²SCAN": {"C_Q_MHz": 5.27, "η": 0.93}, "C_Q_MHz": {"r²SCAN": -7.53, "LAK": -7.77, "HSE06": -7.53}, "η": {"r²SCAN": 0.61, "LAK": 0.56, "HSE06": 0.61}}, {"nucleus": "¹¹⁵In of atom 9", "is": "a metal with a share of the trapped electrons", "neighbours": "O at 2.09, 2.11, 2.18 and 2.39 Å; nearest metal In at 2.68 Å", "from_the_defect_Å": 4.05, "in_the_perfect_film": "O at 2.03, 2.07, 2.09, 2.18 and 2.21 Å; nearest metal Zn at 3.10 Å", "moved_from_there_Å": 0.13, "s_electrons_gained_in_r²SCAN": 0.13, "in_the_perfect_film_in_r²SCAN": {"C_Q_MHz": 199, "η": 0.69}, "C_Q_MHz": {"r²SCAN": -295, "LAK": -306, "HSE06": -315}, "η": {"r²SCAN": 0.78, "LAK": 0.73, "HSE06": 0.76}}, {"nucleus": "¹¹⁵In of atom 1", "is": "a metal with a share of the trapped electrons", "neighbours": "O at 2.08, 2.11, 2.12 and 2.63 Å; nearest metal In at 2.68 Å", "from_the_defect_Å": 3.21, "in_the_perfect_film": "O at 2.04, 2.05, 2.08, 2.09 and 2.32 Å; nearest metal Zn at 2.94 Å", "moved_from_there_Å": 0.71, "s_electrons_gained_in_r²SCAN": 0.11, "in_the_perfect_film_in_r²SCAN": {"C_Q_MHz": 304, "η": 0.17}, "C_Q_MHz": {"r²SCAN": 213, "LAK": 219, "HSE06": 226}, "η": {"r²SCAN": 0.9, "LAK": 0.99, "HSE06": 0.94}}], "other_atoms_within_4_Å": {"columns": "the atom (and its neighbours), its distance from the defect in Å, C_Q in MHz in the perfect film in r²SCAN, the same here in r²SCAN, LAK and HSE06, and η here in r²SCAN", "rows": ["Ga 32 (5 O, was 4 O) 2.48 -19.7 21.4 21.3 22.1 0.88", "Zn 63 (5 O, was 4 O) 2.74 11.4 20.1 20.7 20.1 0.43", "O 135 (InGa2) 2.89 5.29 5.03 4.63 5.30 0.12", "O 115 (InGa2) 3.00 5.76 5.52 5.08 5.74 0.33", "In 12 (5 O) 3.04 -267 -354 -352 -375 0.52", "O 129 (Ga3Zn) 3.23 -3.03 2.27 2.21 2.33 0.89", "O 137 (In2Ga) 3.33 5.59 5.48 5.16 5.63 0.71", "O 126 (GaZn2) 3.36 -3.25 -2.95 -2.77 -3.10 0.26", "O 104 (In2GaZn, was In2Zn) 3.42 4.05 1.98 1.80 2.12 0.77", "O 162 (InZn3, was In2Zn) 3.42 6.12 -1.87 -1.80 -1.88 0.72", "O 78 (InGaZn) 3.49 4.68 -4.67 -4.36 -4.94 0.95", "Zn 52 (4 O) 3.56 20.3 36.4 37.0 36.6 0.64", "Ga 39 (4 O) 3.65 11.0 -9.3 -9.4 -9.8 0.79", "O 133 (InGa2) 3.87 5.54 5.55 5.11 5.79 0.22", "O 134 (In2GaZn) 3.89 -2.53 -3.15 -3.07 -3.26 0.54", "Zn 57 (5 O) 3.94 -10.1 22.4 23.0 22.5 0.73"]}, "run_times": ["r²SCAN ground state, with core levels and field gradients, in VASP, 2 runs (168 to 169 atoms): 503 to 527 s each on 16 vCPUs (Intel Xeon).", "LAK ground state, with core levels and field gradients, in VASP (169 atoms): 1,540 s on 16 vCPUs (Intel Xeon).", "HSE06 ground state, with core levels and field gradients, in VASP (169 atoms): 3,520 s on 16 vCPUs (AMD EPYC)."]}